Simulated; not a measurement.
{"formula": "ScZn2Al", "space_group": "P4/mmm", "property": "relaxed structure and formation energy", "method": {"name": "r²SCAN", "program": "dft", "known_error": "On alloys and other crystals with few anions or none in our tests, it missed measured formation enthalpies by 0.05 eV per atom and volumes by 1.5% on average. Its competing phases and elements may have used any of our builds. Put on one zero, their energies agreed within 0.13 meV per atom in nine of ten, but about one magnetic run in fifty ended in another state."}, "notes": ["A learned potential took the relaxation's first steps, and DFT finished it. No distortion of lower symmetry was looked for, except any that an order of spins or orbitals brings, so the crystal may be unstable against one.", "The hull is built from a list of measured and predicted phases of these elements, in the same method. Most of those were relaxed by a learned potential and then loosely by DFT, which in a few left the potential's cell as it was.", "In our tests the cohesive energies of 22 transition metals missed by 0.4 eV per atom on average, and a compound carries its elements' errors in proportion.", "The states at the Fermi level are averaged over about 0.1 eV.", "The formation energy is relative to hcp Sc (ferromagnetic in r²SCAN, unlike the real metal; the moments lower that metal by about 40 meV per Sc atom), hcp Zn and fcc Al.", "Our list of phases has no other structure of this formula, so none was compared."], "structure": {"cell": {"a": 4.07, "c": 3.997}, "sites": [["Sc", "1a", 0, 0, 0], ["Zn", "2e", 0, 0.5, 0.5], ["Al", "1c", 0.5, 0.5, 0]], "relaxed_in": "r²SCAN", "before_relaxation": {"source": "a calculated one from the Alexandria database", "space_group": "P4/mmm", "cell": {"a": 4.092, "c": 4.049}, "sites": [["Sc", "1a", 0, 0, 0], ["Zn", "2e", 0, 0.5, 0.5], ["Al", "1c", 0.5, 0.5, 0]]}}, "values": {"formation_energy_eV_per_atom": -0.351, "energy_above_hull_meV_per_atom": 52, "cohesive_energy_eV_per_atom": 2.99, "band_gap_eV": 0.0, "states_at_fermi_level_per_eV_per_atom": 0.58, "unenhanced_sommerfeld_coefficient_mJ_per_K2_per_mol_of_atoms": 1.37, "density_g_per_cm3": 5.08, "volume_Å3_per_atom": 16.55, "magnetic_order": "none", "dimensions_of_bonding": 3, "is_polar": false, "nearest_neighbours_Å": {"Sc–Zn": 2.85, "Zn–Al": 2.85}, "neighbours": {"Sc": "8 Zn at 2.85 Å and 4 Al at 2.88 Å [cuboctahedron]", "Zn": "4 Sc at 2.85 Å, 4 Al at 2.85 Å and 4 Zn at 2.88 Å [cuboctahedron]", "Al": "8 Zn at 2.85 Å and 4 Sc at 2.88 Å [cuboctahedron]"}, "shortest_distances_of_other_pairs_Å": {"Sc–Sc": 4.0, "Al–Al": 4.0}, "lowest_mixture_of_other_formulas": [{"formula": "ScZn3", "space_group": "Pnma", "share_of_atoms": 0.6, "formation_energy_eV_per_atom": -0.359, "structure_is_by_analogy": true}, {"formula": "Sc2ZnAl5", "space_group": "Pbam", "share_of_atoms": 0.4, "formation_energy_eV_per_atom": -0.47, "structure_is_by_analogy": true}], "energy_above_that_mixture_meV_per_atom": 52}, "notes_on_the_results": {"notes": ["No lower state came from starting with parallel or opposed spins."]}, "run_times": {"relaxation_and_ground_state": ["The learned potential PET-MAD, first guess at the structure, which DFT may not use (4 atoms): 11 s on 4 vCPUs (AMD EPYC).", "r²SCAN single point, 9 runs: from 7 s (4 atoms, 432 k-points, light settings) to 14 s (8 atoms, 216 k-points, spin-polarised, light settings) on 4 vCPUs (Intel Xeon), summing to 91 s.", "r²SCAN relaxation (4 atoms, 588 k-points, 5 steps): 16 s on 4 vCPUs (Intel Xeon).", "r²SCAN relaxation (4 atoms, 3,168 k-points, 6 steps): 12 s on 16 vCPUs (Intel Xeon).", "r²SCAN single point with band energies (4 atoms, 640 k-points, bands at 307 k-points): 12 s on 4 vCPUs (Intel Xeon).", "Together these used 12 vCPU-minutes."]}}